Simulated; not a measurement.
{"formula": "CeC2", "space_group": "I4/mmm", "property": "relaxed structure and ground state", "method": {"name": "r²SCAN0", "program": "dft", "in_general": "The crystal is relaxed with density functional theory in a plane-wave PAW code, using r²SCAN0, a hybrid of r²SCAN with a quarter of exact exchange, with spin. DFT starts from a learned potential's guess (PET-MAD or PET-OMat) where that lies near the starting structure, and from the starting structure too where the guess goes far. A few collinear magnetic orders are tried wherever a moment survives, and the relaxation keeps the starting symmetry unless such an order lowers it. All this is at 0 K, for perfectly ordered crystals, without zero-point energy, spin–orbit coupling, a Hubbard U or long-range dispersion forces. Here r²SCAN relaxes each crystal first and searches its magnetic orders. r²SCAN0 then relaxes it again on a coarser k-mesh, and its energy is corrected to the usual mesh by the change that r²SCAN shows between the two. In HSE06, where we tested it, that leaves an error of about 2 meV per atom in an insulator, and up to 20 in a metal. Where both functionals give a crystal no moments and a gap of over 0.15 eV, and r²SCAN shows that the coarser mesh displaces its structure, that is corrected in the same way.", "caveats": ["Elemental Ce has several states of the f electrons in r²SCAN0, and we haven't checked that the lowest is found. So a formation energy is less sure than usual."]}, "notes": ["Ce's 4f electrons are in the valence. Functionals often place such levels poorly, and we haven't tested r²SCAN0 on them.", "r²SCAN0 began from r²SCAN's result, and ran on a coarser k-mesh. Its energy is corrected to the usual mesh by the change that r²SCAN shows between the two, which in a metal leaves it uncertain by 5 to 20 meV per atom.", "Elemental Ce has several states of the f electrons in r²SCAN0, and we haven't checked that the lowest is found. So a formation energy is less sure than usual."], "values": {"volume_Å3_per_atom": 16.32, "density_g_per_cm3": 5.57, "formation_energy_eV_per_atom": -0.365, "band_gap_eV": 0.0, "magnetic_order": "antiferromagnetic", "net_spin_moment_μB_per_formula_unit": 0.0, "largest_atomic_spin_moment_μB": 0.96}, "structure": {"cell": {"a": 3.892, "c": 6.466}, "sites": [["Ce", "2a", 0, 0, 0], ["C", "4e", 0, 0, 0.401]], "relaxed_in": "r²SCAN0", "starting_structure": "a measured one from the Crystallography Open Database", "before_relaxation": {"space_group": "I4/mmm", "cell": {"a": 3.875, "c": 6.477}, "sites": [["Ce", "2a", 0, 0, 0], ["C", "4e", 0, 0, 0.4011]]}}, "measured": ["Measured at an unlisted temperature: a = 3.875 Å and c = 6.477 Å (Atoji, Journal of Chemical Physics 46, 1891, 1967; COD 1528322). The relaxed volume is 0.7% larger. In the measured cell, the relaxed fractional coordinates put every atom within 0.01 Å of its measured place."], "notes_on_the_results": {"notes": ["Relaxed CeC₂: space group I4/mmm, 3 atoms in the primitive cell, 16.32 Å³ per atom, 5.57 g/cm³", "Neighbours: Ce has 10 C (2 at 2.59 and 8 at 2.83 Å) and 4 Ce at 3.89 Å. C has 1 C at 1.28 Å and 5 Ce (1 at 2.59 and 4 at 2.83 Å).", "Formation energy: −0.365 eV per atom, from distorted fcc Ce (space group I4/mmm, ferromagnetic in the lowest state that our search found in r²SCAN0) and graphite (space group P6_3/mmc).", "Magnetism: undecided, since r²SCAN0 can't rank its best parallel and opposed orders. The results here are for the one that is antiferromagnetic, with no net moment. Spins are parallel out to 3.89 Å, and opposed in all of the Ce–Ce pairs at 4.25 Å and in none at 5.50 Å. The spins form alternating (001) layers, 3.2 Å apart. The moments within atomic spheres, whose radii are about 0.4 of each atom's shortest bond and so grow with it, are Ce ±0.96 μB. r²SCAN searched the magnetic orders from nine collinear starts, and its best with opposed spins was then relaxed in r²SCAN0, as were parallel spins. In r²SCAN0 it lies 1.5 meV per Ce below them, give or take 60 on these k-meshes, which is too little to rank them. The order that can't be ranked against this one has a net moment. In r²SCAN itself, the best order with opposed spins lies 9.1 meV per Ce below parallel spins.", "r²SCAN had relaxed the crystal to 15.49 Å³ per atom.", "Band gap (r²SCAN0): none, so it is a metal."]}, "run_times": {"this_calculation": ["r²SCAN single point, 17 runs: from 7 s (3 atoms, 9×9×9 k-mesh, light settings) to 2.0 min (12 atoms, 216 k-points, spin-polarised, light settings) on 4 vCPUs (Intel Xeon), summing to 12 min.", "r²SCAN single point (6 atoms, 2,304 k-points, spin-polarised): 15 s on 16 vCPUs (AMD EPYC).", "r²SCAN relaxation (3 atoms, 800 k-points, spin-polarised, 6 steps): 66 s on 4 vCPUs (Intel Xeon).", "r²SCAN relaxation, 5 runs (spin-polarised): from 16 s (6 atoms, 384 k-points, 5 steps) to 67 s (3 atoms, 17×17×17 k-mesh, 8 steps) on 16 vCPUs, summing to 4.0 min.", "r²SCAN0 single point, 4 runs (spin-polarised): from 38 s (3 atoms, 8×8×8 k-mesh) to 2.7 min (6 atoms, 256 k-points) on 16 vCPUs, summing to 6.3 min.", "PBEsol+U single point, 4 runs (spin-polarised): from 2 s to 6 s (both of those: 6 atoms, 32 k-points) on 4 vCPUs, summing to 16 s.", "PBEsol+U search for the lowest filling of the orbitals, 2 runs (spin-polarised, light settings): 4 s (3 atoms, 75 k-points) and 29 s (6 atoms, 32 k-points) on 4 vCPUs (Intel Xeon).", "r²SCAN0 relaxation, 2 runs (spin-polarised, 5 steps): 3.7 min (3 atoms, 8×8×8 k-mesh) and 4.8 min (6 atoms, 256 k-points) on 16 vCPUs.", "Together these used 6.0 vCPU-hours."]}}